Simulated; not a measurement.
{"formula": "Sc2Cu2Sb", "space_group": "P4/mbm", "property": "Mössbauer parameters", "of": {"nucleus": "121Sb"}, "method": {"name": "r²SCAN", "program": "dft", "known_error": "In our tests its isomer shifts missed 16 measured ones by 0.5 mm/s on average, and its quadrupole couplings missed 83 measured ones of various elements, three of them Sb's, by 10% in the median."}, "notes": ["The parameters are for atoms at rest. Velocities are for the γ ray of 37.13 keV. The coupling is eQVzz, for the ground level's tabulated quadrupole moment Q of −543 mb (Stone, IAEA, INDC(NDS)-0833, 2021).", "The isomer shift is against InSb, from the density at the nucleus by a straight line that is fitted to the measured shifts of 16 sites. In our tests that line put InSb itself at +0.47 mm/s, and not at zero. How well it ranks similar crystals hasn't been tested.", "Spin–orbit coupling is left out, which can move the gradients at and beside Sb. In our tests it moved some heavy elements' by next to nothing, and Bi's in Bi₂Se₃ by over half."], "structure": {"cell": {"a": 6.828, "c": 3.88}, "sites": [["Sc", "4g", 0.1667, 0.6667, 0], ["Cu", "4h", 0.3761, 0.8761, 0.5], ["Sb", "2b", 0, 0, 0.5]], "relaxed_in": "r²SCAN", "starting_structure": "a calculated one from the Alexandria database"}, "values": {"sites": {"Sb": {"isomer_shift_mm_per_s": 1.92, "quadrupole_coupling_mm_per_s": 5.73, "Vzz_1e21_V_per_m2": -13.1, "asymmetry": 0, "Vzz_axis": "along c"}}}, "ground_state": {"method": "r²SCAN", "program": "dft", "energy_above_hull_meV_per_atom": 85, "magnetic_order": "none"}, "notes_on_the_results": {"notes": ["By Löwdin's projections, Sb's valence shell holds 1.61 s and 4.07 p electrons, of which the p orbital along the axis of Vzz holds 1.41 electrons, and the two across it 1.33 each on average. These counts move charge from anions to cations, so they compare only between sites with like neighbours, and to about 0.03 electron. In our tests an imbalance of under 0.2 electron followed the gradient poorly. In a few test crystals an s electron was worth about −19 mm/s of shift, and a p electron +1."]}, "run_times": {"this_property": ["r²SCAN single point with electric field gradients (10 atoms, 2,200 k-points): 16 s on 16 vCPUs (AMD EPYC).", "r²SCAN single point with electric field gradients (10 atoms, 1,024 k-points): 34 s on 4 vCPUs (AMD EPYC).", "r²SCAN single point (10 atoms, 450 k-points): 29 s on 4 vCPUs (AMD EPYC).", "Together these used 8.5 vCPU-minutes."]}}